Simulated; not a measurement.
{"step": "SiCH3* → CH3* + Si*", "face": "MnP-type RhSi(011)", "about": "Part of a network of reactions for the thermal atomic layer deposition of RhSi on itself. The slab was cut from the crystal at rev-vdW-DF2's lattice (a = 5.570, b = 3.107, c = 6.393 Å), and is 7.0 Å thick, with its lowest 50% of atoms held and Si outermost. In rev-vdW-DF2 it had the lowest surface energy of 38 endings of 9 low-index faces that aren't polar, each in its smallest cell, at chemical potentials midway between those of the film's equilibria with its two neighbouring solids. In rev-vdW-DF2's tests of this slab with Cl, CO and an adatom, a finer k-mesh than the energies' moved an energy of adsorption by up to 0.02 eV (1.2%), and more held layers by 0.05 eV (3.8%), where the percentages are of those energies' mean size. The film is taken to be this form of the crystal, though it may grow in another, or be amorphous.", "method": "Plane-wave PAW DFT in our DFT code. rev-vdW-DF2 made the structures and vibrations, from starts that learned potentials proposed, and r²SCAN+rVV10, optB88-vdW and RPBE are single points on those structures. optB88-vdW is close kin to rev-vdW-DF2, so their agreement shows little, and RPBE has no dispersion, so it binds large fragments too weakly. A star marks what is adsorbed. Each fragment is alone in its cell on a clean face, where a film that grows is crowded and rough. Energies are electronic, with no zero-point energy unless they say so. The slab is Rh48Si48, with its lowest 48 atoms held, in a cell of 1.58 nm² by 25 Å, with a dipole correction. Its k-mesh is 2×2 shifted for structures and 2×2 shifted for energies, which are extrapolated from a Gaussian smearing of 0.2 eV. Each energy had a search for lower electronic states. rev-vdW-DF2's also tested for a magnet, and the other methods have spin only where it found one. Wavenumbers are with the slab held still, so by the reduced mass the stretch of a bond to one of its atoms is too low, by up to about half where that atom is much the lighter. Reactants and products are each at their lowest found, and apart, from runs that aren't among those timed here. Atoms count as bonded within 1.22 times the sum of their covalent radii plus 0.1 Å, and hollows of different stacking aren't told apart.", "search": "The learned potential PET-MAD began 18 scans and 40 guesses with the bonds half made, and refined the lowest, which it also tried at 24 other places. Another learned potential climbed from 32 copies of the lowest tops. DFT tried 3 of the lowest paths, and a lower one may exist. Moves between sites and conformers are taken to be faster than the step. One calculator jumped between all these structures, which is the likely cause of any warning on its trajectory's energy.", "known_errors": ["Against 15 barriers of small molecules on Ru, Rh, Ir and NiAl, derived from measurements (three are those of functionals that match molecular beams, one of them RPBE), the mean absolute error was 0.41 eV (46% of the mean size) in rev-vdW-DF2, 0.50 (55%) in r²SCAN+rVV10, 0.35 (39%) in optB88-vdW and 0.16 (18%) in RPBE. On average rev-vdW-DF2 put the 7 from the gas 0.56 eV (77%) too low, the 5 splittings on the surface 0.29 eV (31%) too low and the 3 recombinations 0.28 eV (22%) too high. In rev-vdW-DF2, 29 differences between them of over 0.2 eV (0.87 on average) were 58% off, and 86% had the right sign. So rev-vdW-DF2 missed our pass mark (0.2 eV and 25%, with differences under 50% off and 85% right in sign). RPBE met it. Trends between faces are barely tested. No measured case had a halogen, a precursor or a large ligand, or was on Mo or a silicide.", "A random 162 steps were searched again on PET-MAD alone, about three times as hard and from another seed. In rev-vdW-DF2 its top was over 0.1 eV lower (about 14% of a typical barrier) in 24, and that much higher in 11. Only 10 of the lower ones were converged saddles that lead to the products, and those were at most 0.5 eV lower.", "As a test of the program alone, VASP made r²SCAN+rVV10 single points on the same structures for 1099 steps of smaller fragments without spin. Its barriers differed from our DFT code's by a mean 0.004 eV (0.6% of their mean size), and by at most 0.03."], "outcome": "The top is a saddle that was converged on DFT's forces, with a negative curvature along its mode. DFT relaxations from its two sides gave the structures before and after it. Those could stop at 0.05 eV/Å, so either may be a shelf and no true minimum.", "top_above_the_reactants_eV": {"rev-vdW-DF2": 1.02, "r²SCAN+rVV10": 1.08, "optB88-vdW": 1.06, "RPBE": 1.13, "range": "0.11 eV, 10% of their mean size (0.06 eV without RPBE)"}, "reaction_energy_eV": {"rev-vdW-DF2": -0.21, "r²SCAN+rVV10": -0.19, "optB88-vdW": -0.26, "RPBE": -0.15, "range": "0.11 eV, 54% of their mean size (0.07 eV without RPBE)", "signs": "agree"}, "rates": {"about": "By transition-state theory, at kT/h over the highest in free energy of the top and the two sides, with no tunnelling, diffusion or count of equivalent paths. Where two fragments meet, a constant is per site, and is to be multiplied by both coverages. The adsorbate's atoms vibrate harmonically on a rigid slab, with imaginary modes and those under 50 cm⁻¹ raised to that, which understates the entropy of what is loosely bound.", "°C": [200, 300, 400], "forward": {"rev-vdW-DF2_zero_point_change_to_the_top_eV": -0.05, "rev-vdW-DF2_prefactor_over_the_top_at_300_°C_per_s": "1.6e+12", "log10_rate_constant_per_s": {"rev-vdW-DF2": [1.8, 3.6, 4.9], "r²SCAN+rVV10": [1.2, 3.1, 4.5], "optB88-vdW": [1.4, 3.3, 4.7], "RPBE": [0.7, 2.7, 4.1], "range": [1.1, 0.9, 0.8], "range_without_RPBE": [0.6, 0.5, 0.4]}}, "backward": {"rev-vdW-DF2_zero_point_change_to_the_top_eV": -0.04, "rev-vdW-DF2_prefactor_over_the_top_at_300_°C_per_s": "2.0e+12", "log10_rate_constant_per_s": {"rev-vdW-DF2": [-0.4, 1.8, 3.4], "r²SCAN+rVV10": [-0.8, 1.5, 3.1], "optB88-vdW": [-1.3, 1.1, 2.8], "RPBE": [-0.9, 1.4, 3.0], "range": [0.9, 0.7, 0.6], "range_without_RPBE": [0.9, 0.7, 0.6]}}}, "in_rev-vdW-DF2": {"apart": {"SiCH3*": "Si to 4 Rh and 2 Si", "CH3*": "C to 1 Si", "Si*": "Si to 4 Rh and 2 Si"}, "along_the_path": {"before": {"eV_against_the_top_on_the_structures_mesh": -1.02, "parting_C1–Si5_Å": 1.89, "bonded": "Si to 4 Rh and 2 Si"}, "top": {"eV_against_the_top_on_the_structures_mesh": 0.0, "parting_C1–Si5_Å": 2.2, "bonded": "C to 1 Si; Si to 3 Rh and 2 Si"}, "after": {"eV_against_the_top_on_the_structures_mesh": -1.04, "parting_C1–Si5_Å": 3.32, "bonded": "C to 1 Si; Si to 4 Rh and 2 Si"}}, "at_the_top": {"bonds_to_the_slab_Å": {"C1–Si(s)": [2.21], "Si5–Si(s)": [2.45, 2.5], "Si5–Rh(s)": [2.46, 2.49, 2.6]}, "own_bonds_Å": {"C1–H2": 1.11, "C1–H3": 1.1, "C1–H4": 1.1, "C1–Si5": 2.2}, "bader_charge_e": 0.14, "bader_charges_e": {"C1": -0.66, "H2": 0.05, "H3": 0.05, "H4": 0.05, "Si5": 0.65}, "work_function_eV": {"clean": 4.84, "with_it": 4.48}, "d_band_centre_of_the_bonded_atoms_when_clean_eV": -2.06, "largest_move_of_a_slab_atom_Å": 0.22, "wavenumbers_cm-1": "288i 120 169 187 218 253 329 554 716 1183 1352 1372 2807 2951 3041", "structure_Å": "C1 0.00 0.00 2.28; H2 -0.95 0.58 2.32; H3 0.77 0.64 2.72; H4 -0.21 -0.89 2.88; Si5 1.28 -1.12 0.88; Si(s) -0.61 0.35 0.18; Si(s) 1.18 -0.82 -1.55; Rh(s) 1.85 -3.03 -0.56; Rh(s) -0.73 -2.00 -0.51; Rh(s) 3.34 -0.51 -0.37"}}, "run_times": ["a search for a fragment's poses with the learned potential PET-MAD (101 atoms): 225 s on 16 vCPUs (AMD EPYC).", "a search for a step's saddles with the learned potential PET-MAD (101 atoms): 544 s on 16 vCPUs (AMD EPYC).", "rev-vdW-DF2 search for a saddle and its ends in our DFT code, with the learned potential PET-MAD choosing the steps (101 atoms): 857 s on 16 vCPUs (AMD EPYC).", "rev-vdW-DF2 relaxation of a slab in our DFT code (96 atoms): 34 s on 16 vCPUs (AMD EPYC).", "rev-vdW-DF2 single point on a slab in our DFT code, with a search for lower electronic states, 3 runs (96 to 101 atoms): 30 to 308 s each on 16 vCPUs (AMD EPYC).", "r²SCAN+rVV10 single point on a slab in our DFT code, with a search for lower electronic states, 2 runs (96 to 101 atoms): 138 to 203 s each on 16 vCPUs (AMD EPYC).", "optB88-vdW single point on a slab in our DFT code, with a search for lower electronic states, 2 runs (96 to 101 atoms): 26 to 55 s each on 16 vCPUs (AMD EPYC).", "RPBE single point on a slab in our DFT code, with a search for lower electronic states, 2 runs (96 to 101 atoms): 19 to 26 s each on 16 vCPUs (AMD EPYC).", "searches for saddles and their ends with a learned potential, and not DFT (101 atoms): 19 s on one shared H100.", "rev-vdW-DF2 force constants of an adsorbate by finite differences in our DFT code (101 atoms): 861 s on 16 vCPUs (AMD EPYC)."]}